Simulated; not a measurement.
{"formula": "CaAt2", "space_group": "P-3m1", "property": "band gap under pressure", "method": {"name": "r²SCAN+rVV10, from cells of slightly less and more volume with the shape and atoms relaxed, at 0 K", "program": "dft", "known_error": "In our tests of r²SCAN on nine mostly stiff crystals without moments, the gap's dE/d ln V was on average 1.0 eV from the measured one and its dE/dP 7 meV per GPa, though a soft crystal's error per GPa can be many times that."}, "notes": ["Its molecules, chains or layers are only weakly bound to one another, so the modulus, and any slope per GPa, is rough.", "The slopes leave out spin–orbit coupling, which can change them.", "The remaining notes are on the crystal's structure and ground state.", "Nearly all the compounds of At from which the hull is built are copies of like elements' compounds, so a missing competing phase is likelier than usual.", "Spin–orbit coupling, left out unless a result names it, is strong in At. In our r²SCAN tests it raised four astatides' formation energies by 0.2 eV per At atom, lowered KAtF₄'s by as much, and narrowed the astatides' gaps by up to 0.9 eV.", "The gap in r²SCAN+rVV10 is typically 20 to 30% too narrow, by our tests.", "With spin–orbit coupling a gap in r²SCAN+rVV10 is usually too narrow, so it needn't be nearer the real one than the gap without."], "caution": "Some of these results are doubtful; see the notes after them.", "values": {"gap_slope_with_pressure_meV_per_GPa": null, "gap_slope_with_log_volume_eV": null, "least_direct_gap_slope_with_log_volume_eV": 0.0, "hydrostatic_bulk_modulus_GPa": 14.2}, "structure": {"cell": {"a": 4.548, "c": 7.207}, "sites": [["Ca", "1a", 0, 0, 0], ["At", "2d", "1/3", "2/3", 0.2598]], "relaxed_in": "r²SCAN+rVV10", "starting_structure": "a guess, made by putting other elements into another crystal's structure, with its cell estimated from like compounds, by learned potentials and a fit to DFT's volumes"}, "ground_state": {"method": "r²SCAN+rVV10", "program": "dft", "energy_above_hull_meV_per_atom": 0, "band_gap_eV": 3.52, "band_gap_with_spin_orbit_eV": 2.63, "magnetic_order": "none"}, "notes_on_the_results": {"notes": ["With 2% less and more volume (steps of 0.02 in ln V), and the shape and atoms relaxed, the pressure changes by +0.31 and −0.26 GPa, which is a bulk modulus of 14.2 GPa. Each 1% of volume changes a by 0.26% and c by 0.48%.", "The r²SCAN+rVV10 gap changes by −63 meV when squeezed and by +51 meV when stretched. Those make no single slope, as the bottom of the conduction bands moves to another k-point when stretched. The squeezed side alone gives a dE/d ln V of 3.13 eV and the stretched side 2.57, and neither counts as a result.", "The least direct gap changes by +1 meV when squeezed and by +1 meV when stretched, so its dE/d ln V is 0.00 eV and its dE/dP is −0.3 meV per GPa. The two sides differ, so that slope is rough.", "Its elastic constants didn't settle whether the structure is mechanically stable, and these results are for it with its symmetry kept.", "A slope of under 1 eV in the volume is within the method's error, so even its sign is unsure."]}, "run_times": {"this_property": ["r²SCAN+rVV10 relaxation in a fixed cell, 7 runs (3 atoms, 320 k-points): from 17 s (1 step) to 54 s (3 steps) on 4 vCPUs (Intel Xeon), summing to 3.6 min.", "r²SCAN+rVV10 single point with band energies, 3 runs (3 atoms, 100 k-points, bands at 46 k-points): 11 s each on 4 vCPUs (Intel Xeon), summing to 33 s.", "Together these used 17 vCPU-minutes."]}}